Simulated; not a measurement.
{"formula": "CeReB4", "space_group": "Pbam", "property": "surface energy and work function", "of": {"face": "(2 1 1)", "termination": "4 B, with ReB2 at 0.14 Å beneath it as cut"}, "method": {"name": "r²SCAN on a slab", "program": "dft", "known_error": "In our r²SCAN tests, work functions were 0.2 eV too low on average and up to 0.7 (37 faces of 16 crystals), and five elements' mean surface energies within 21% of measurement; compounds' are untested."}, "notes": ["The slab has no spin, so any moment that Ce would take up at the face is left out.", "The surface stress is rough: in our test on one face of a metal, it went from 0.8 to 1.9 N/m with the mesh and the thickness.", "The cut breaks 24.9 Ce–B (2.71 to 2.82 Å), 17.8 Re–B (2.32 to 2.44 Å), 8.9 Ce–Re (3.02 to 3.15 Å), 8.0 Ce–Ce (3.67 to 3.81 Å), 7.1 B–B (1.71 to 1.86 Å) and 0.9 Re–Re (2.67 Å) bonds per nm², for the two new faces together.", "The slab is bare and stoichiometric. A learned potential (PET-OMat) chose its cut and starting positions, from which r²SCAN relaxed it. A reconstruction may have been missed, and no other thickness was tried.", "The values leave out spin–orbit coupling.", "The remaining notes are on the crystal's structure and ground state.", "r²SCAN leaves the 4f electron of trivalent Ce at the Fermi level, which can make an insulator a metal. A partly filled 4f shell has several states in r²SCAN, and a calculation can end in one that is up to 0.1 eV per atom above the lowest."], "values": {"surface_energy_J_per_m2": 2.35, "work_function_eV": 3.84, "tensile_surface_stress_averaged_over_directions_N_per_m": 2.9, "outer_atoms_move_out_from_slab_middle_A": {"B": {"least": -0.23, "greatest": -0.1}}}, "structure": {"cell": {"a": 6, "b": 11.626, "c": 3.675}, "sites": [["Ce", "4g", 0.1261, 0.1504, 0], ["Re", "4g", 0.1353, 0.4089, 0], ["B", "4h", 0.025, 0.6901, 0.5], ["B", "4h", 0.1118, 0.5459, 0.5], ["B", "4h", 0.1389, 0.9687, 0.5], ["B", "4h", 0.2155, 0.8153, 0.5]], "relaxed_in": "r²SCAN", "starting_structure": "a measured one from the Crystallography Open Database", "slab": {"atoms": 120, "thickness_A": 11.4, "surface_cell": {"a": 9.49, "b": 12.19, "gamma": 76.5}}}, "ground_state": {"method": "r²SCAN", "program": "dft", "energy_above_hull_meV_per_atom": 0, "magnetic_order": "none"}, "run_times": {"this_property": ["The learned potential PET-OMat, first guess at the structure, which DFT may not use (24 atoms): 7 s on 4 vCPUs (Intel Xeon).", "The learned potential PET-OMat, screening and relaxations of candidate slabs, 4 runs: from 57 s (at most 112 atoms, 1 face) to 3.3 min (at most 112 atoms, 12 faces) on 16 vCPUs, summing to 7.2 min.", "r²SCAN relaxation in a fixed cell, 3 runs (cell with vacuum): from 44 s (24 atoms, 60 k-points, 6 steps) to 5.7 min (120 atoms, 12 k-points, 7 steps) on 16 vCPUs (Intel Xeon), summing to 9.4 min.", "r²SCAN single point, 6 runs: from 18 s (24 atoms, 825 k-points) to 4.8 min (120 atoms, 30 k-points, cell with vacuum) on 16 vCPUs (Intel Xeon), summing to 9.3 min.", "Together these used 6.9 vCPU-hours.", "These runs were for 3 cuts of its faces together."]}}